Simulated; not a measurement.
{"formula": "CoPdP", "space_group": "P4/nmm", "property": "electric field gradients and quadrupole couplings", "method": {"name": "r²SCAN", "program": "dft", "known_error": "In our tests on 74 crystals, 83 quadrupole couplings of various elements lay typically 10% from the measured ones, and within 25% four times in five, though small ones can be far off."}, "notes": ["The gradients are for atoms at rest. Vzz is the tensor's principal value of largest size. A coupling is the size of eQVzz/h, for the isotope's tabulated quadrupole moment Q (Stone, IAEA, INDC(NDS)-0833, 2021)."], "caution": "Some of these results are doubtful; see the notes after them.", "values": {"sites": {"Co": {"Vzz_1e21_V_per_m2": -1.73, "asymmetry": 0.0, "Vzz_axis": "along c", "isotope": "59Co", "quadrupole_coupling_size_MHz": 17.6, "highest_NQR_line_MHz": 3.77}, "Pd": {"Vzz_1e21_V_per_m2": null}, "P": {"Vzz_1e21_V_per_m2": -1.46, "asymmetry": 0.0}}}, "structure": {"origin_choice": 2, "cell": {"a": 3.584, "c": 5.801}, "sites": [["Co", "2a", 0.75, 0.25, 0], ["Pd", "2c", 0.25, 0.25, 0.3809], ["P", "2c", 0.25, 0.25, 0.7806]], "relaxed_in": "r²SCAN", "starting_structure": "a calculated one from the Materials Project"}, "ground_state": {"method": "r²SCAN", "program": "dft", "energy_above_hull_meV_per_atom": 0, "magnetic_order": "none"}, "notes_on_the_results": {"notes": ["In 10²¹ V/m², Vzz comes out as −2.34 (asymmetry 0.00) at Pd. That isn't given as a value, since it's what is left of large parts that cancel, on which our codes have disagreed.", "By Löwdin's projections, Co's d orbitals hold 8.06 electrons, and dxy + dx²−y² − (dxz + dyz)/2 − dz² is −0.16, with z along the axis of Vzz. These counts move charge from anions to cations, so they compare only between sites with like neighbours, and to about 0.03 electron. A positive imbalance makes Vzz more positive, but uneven p orbitals, which aren't counted, often outweigh it.", "At P, a coarser mesh of k-points may change the gradient by up to a quarter, or by 0.04 × 10²¹ V/m² where it is small."]}, "run_times": {"this_property": ["r²SCAN single point with electric field gradients (6 atoms, 5,120 k-points): 10 s on 16 vCPUs (AMD EPYC).", "r²SCAN single point with electric field gradients (6 atoms, 2,592 k-points): 13 s on 4 vCPUs (Intel Xeon).", "r²SCAN single point (6 atoms, 1,210 k-points): 9 s on 4 vCPUs (AMD EPYC).", "Together these used 4.1 vCPU-minutes."]}}